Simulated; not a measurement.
{"formula": "C2H7N7O3", "space_group": "Fdd2", "property": "spin–orbit splittings at the band edges", "method": {"name": "r²SCAN with spin–orbit coupling", "program": "dft", "known_error": "In our tests on 11 semiconductors with no atom heavier than tellurium, r²SCAN's split-off energies were typically 5% under the measured ones (in Carrier and Wei, arXiv:cond-mat/0403409), while its gaps are usually too narrow, and its spin splittings have had only one test against measurement (Sakano et al., arXiv:1205.3005)."}, "notes": ["The bands, and so the gap, were made self-consistent with spin–orbit coupling, with no atom moved.", "Coordinates of k are in the reciprocal axes of the conventional cell.", "The remaining notes are on the crystal's structure and ground state.", "In a crystal of molecules, the gap in r²SCAN+rVV10 was typically 35 to 45% narrower than by G₀W₀ in our tests."], "values": {"r²SCAN_gap_without_the_coupling_eV": 3.84, "r²SCAN_gap_with_the_coupling_eV": 3.84, "valence_top_at": "near k = (0.67, 0, 0)", "conduction_bottom_at": "Γ", "valence_spin_splitting_meV": 1, "conduction_spin_splitting_meV": 0, "conduction_spin_splitting_coefficient_α_eV_Å": "under 0.05"}, "structure": {"cell": {"a": 17.948, "b": 30.478, "c": 5.434}, "sites": [["C", "16b", 0.0924, 0.1587, 0], ["C", "16b", 0.1168, 0.2389, 0.0491], ["H", "16b", 0.0601, 0.14, 0.8675], ["H", "16b", 0.0544, 0.3331, 1.0003], ["H", "16b", 0.0692, 0.1553, 0.1846], ["H", "16b", 0.0774, 0.4596, 0.5804], ["H", "16b", 0.0742, 0.0175, 0.0714], ["H", "16b", 0.0999, 0.3976, 0.2497], ["H", "16b", 0.1114, 0.0807, 0.6156], ["O", "16b", 0.0159, 0.1152, 0.5084], ["O", "16b", 0.0326, 0.0511, 0.3448], ["O", "16b", 0.0614, 0.4085, 0.7317], ["N", "16b", 0.0043, 0.4142, 0.8609], ["N", "16b", 0.046, 0.2186, 0.7371], ["N", "16b", 0.0477, 0.2602, 0.7331], ["N", "16b", 0.0888, 0.2043, 0.9271], ["N", "16b", 0.091, 0.2739, 0.9246], ["N", "16b", 0.0901, 0.4887, 0.4934], ["N", "16b", 0.1038, 0.3165, 0.9913]], "relaxed_in": "r²SCAN+rVV10", "starting_structure": "a measured one from the Crystallography Open Database"}, "ground_state": {"method": "r²SCAN+rVV10", "program": "dft", "energy_above_hull_meV_per_atom": 459, "magnetic_order": "none"}, "notes_on_the_results": {"notes": ["Without the coupling, neither edge is a threefold level that lies clear of the other bands, so no split-off energy is given.", "Spins at the valence edge: the band's two branches lie 1.1 meV apart. The edge lies 0.117 Å⁻¹ from the zone-boundary point k = (1, 0, 0), where time reversal makes them meet, and 17 meV higher than the band there. That is more than the splitting, so the edge has been moved by something else, and no linear coefficient describes it.", "Spins at the conduction edge: the band's two branches lie within 1 meV of each other. Near Γ they have no splitting that is linear in k, or one with a coefficient under 0.05 eV Å."]}, "run_times": {"this_property": ["r²SCAN single point, 2 runs (76 atoms): 13 s (20 k-points) and 1.9 min (81 k-points) on 16 vCPUs.", "r²SCAN single point with band energies, 2 runs (76 atoms, 20 k-points): 48 s (bands at 11 k-points) and 53 s (bands at 31 k-points) on 16 vCPUs (Intel Xeon).", "r²SCAN+SOC single point with band energies (76 atoms, 20 k-points, with a search for the band edges over many further k-points): 4.8 min on 16 vCPUs (Intel Xeon).", "Together these used 2.3 vCPU-hours."]}}